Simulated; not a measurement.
{"formula": "SrLaNi2P2", "space_group": "P-3m1", "property": "electric field gradients and quadrupole couplings", "method": {"name": "r²SCAN", "program": "our DFT code", "known_error": "In our tests on 74 crystals, 83 quadrupole couplings of various elements lay typically 10% from the measured ones, and within 25% four times in five, though small ones can be far off."}, "notes": ["The gradients are for atoms at rest. Vzz is the tensor's principal value of largest size. A coupling is the size of eQVzz/h, for the isotope's tabulated quadrupole moment Q (Stone, IAEA, INDC(NDS)-0833, 2021).", "The gradient at Ni is less sure than the known error says. In our repeats of gradients over 0.3 × 10²¹ V/m² that passed our other checks, our DFT code's and VASP's sizes differed by over a quarter at 17 of 48 sites of Ni and 12 of 44 of Ir, against 4% of all others."], "caution": "Some of these results are doubtful; see the notes after them.", "structure": {"cell": {"a": 3.967, "c": 8.591}, "sites": [["Sr", "1a", 0, 0, 0], ["La", "1b", 0, 0, 0.5], ["Ni", "2d", "1/3", "2/3", 0.2613], ["P", "2d", "1/3", "2/3", 0.7441]], "relaxed_in": "r²SCAN", "starting_structure": "a calculated one from the Open Quantum Materials Database"}, "values": {"sites": {"Sr": {"Vzz_1e21_V_per_m2": -5.02, "asymmetry": 0.0, "isotope": "87Sr", "quadrupole_coupling_size_MHz": 37.0, "highest_NQR_line_MHz": 6.17}, "La": {"Vzz_1e21_V_per_m2": -7.19, "asymmetry": 0.0, "Vzz_axis": "along c", "isotope": "139La", "quadrupole_coupling_size_MHz": 35.8, "highest_NQR_line_MHz": 7.68}, "Ni": {"Vzz_1e21_V_per_m2": 4.77, "asymmetry": 0.0, "isotope": "61Ni", "quadrupole_coupling_size_MHz": 18.7, "highest_NQR_line_MHz": 9.35}, "P": {"Vzz_1e21_V_per_m2": -1.81, "asymmetry": 0.0}}}, "ground_state": {"method": "r²SCAN", "program": "our DFT code", "energy_above_hull_meV_per_atom": 16, "magnetic_order": "none"}, "notes_on_the_results": {"notes": ["At Sr, Ni and P, a coarser mesh of k-points may change the gradient by up to a quarter, or by 0.04 × 10²¹ V/m² where it is small."]}, "run_times": {"this_property": ["Our DFT code, r²SCAN single point with electric field gradients (6 atoms, 4,320 k-points): 19 s on 16 vCPUs (AMD EPYC).", "Our DFT code, r²SCAN single point with electric field gradients (6 atoms, 1,944 k-points): 25 s on 4 vCPUs (AMD EPYC).", "Together these used 6.7 vCPU-minutes."]}}